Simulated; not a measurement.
{"formula": "LaFe2SiP", "space_group": "I4mm", "property": "magnetic ground state among collinear orders", "method": {"name": "r²SCAN", "program": "dft", "known_error": "On metals of V to Ni other than oxides and halides in our tests, it told rightly whether a magnet has a net moment or is an antiferromagnet in 82 of 96, made strong magnets' net moments 14% too large on average, and gave moments to 13 of 22 that have no magnetic order. Its competing phases and elements may have used any of our builds. Put on one zero, their energies agreed within 0.13 meV per atom in nine of ten, but about one magnetic run in fifty ended in another state."}, "notes": ["The moments are spins alone, and a site's is that within a sphere whose radius is about 0.4 of its atom's shortest bond.", "r²SCAN puts the magnetic metals Cr, Fe and Co too low in energy beside many of their compounds, so one that has been made can seem unstable, most of all where that element is among its competing phases.", "Plain r²SCAN's moments in the antiferromagnetic metals that we tested were about right where the measured ones are large, but 1 to 2 μB too high where those are about 2 μB or less. Plain r²SCAN also gives moments, small or large, to many metals that have no magnetic order."], "caution": "Some of these results are doubtful; see the notes after them.", "values": {"magnetic_order": "antiferromagnetic", "kind_of_order_is_decided_in_this_method": true, "net_moment_μB_per_formula_unit": 0.0, "site_moments_μB": {"Fe": [2.27, -2.27]}, "list_of_orders": [{"order": "the ground state's order (spins opposed in half of the Fe–Fe pairs at 2.84 Å and all at 5.16 Å)", "energy_meV_per_magnetic_atom": -126}, {"order": "spins opposed in half of the Fe–Fe pairs at 2.84 Å and none at 5.16 Å", "energy_meV_per_magnetic_atom": -115}, {"order": "spins opposed in all of the Fe–Fe pairs at 2.84 Å and none at 5.16 Å", "energy_meV_per_magnetic_atom": -87}, {"order": "spins opposed in all of the Fe–Fe pairs at 2.84 Å and all at 5.16 Å", "energy_meV_per_magnetic_atom": -36}, {"order": "parallel spins", "energy_meV_per_magnetic_atom": 0}]}, "structure": {"cell": {"a": 4.011, "c": 10.325}, "sites": [["La", "2a", 0, 0, 0], ["Fe", "4b", 0, 0.5, 0.2433], ["Si", "2a", 0, 0, 0.3596], ["P", "2a", 0, 0, 0.6324]], "relaxed_in": "r²SCAN", "starting_structure": "a calculated one from the Open Quantum Materials Database"}, "ground_state": {"method": "r²SCAN", "program": "dft", "energy_above_hull_meV_per_atom": 182}, "notes_on_the_results": {"notes": ["By their coarse meshes of k-points, the list's energies can be several meV off.", "Spins are opposed in half of the Fe–Fe pairs at 2.84 Å and in all at 4.01 Å.", "This is the lowest state found from 22 collinear starts. The list's distances and energies, per Fe, are from rougher runs with fewer k-points, on one structure close to the final one. With the two compared states relaxed and with the full k-points, this state lies 71 meV per Fe below parallel spins. The list leaves out further states, from +0.3 up.", "Parallel spins gain 14.3 meV per Fe over the state without moments, to which they first led, when they are relaxed from the opposed order's symmetrised structure and larger moments. That shifts atoms by up to 0.29 Å, and the gain includes any tilts or other moves that come with it. The comparison of the orders is with that state.", "In its magnetic order, a distortion strains the crystal by up to 1.2%, which is averaged out in the structure that is given."]}}